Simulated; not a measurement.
{"material": "amorphous Sb₂₁S₆₅Te₁₄", "family": "infrared chalcogenide glasses", "design": {"base": "S", "second": "Sb", "second_percent": 21, "third": "Te", "third_percent": 14, "fourth": null, "fourth_percent": 0}, "nominal_atomic_percent": {"S": 65.0, "Sb": 21.0, "Te": 14.0}, "method": "One cell of this glass. A learned potential (a NEP) made a melt of about 100 atoms at 1400 K. The DFT code then cooled it on r²SCAN+rVV10's own forces, from 1200 to 300 K at 14 K/ps under 0.3 GPa, at Γ, with large-core PAW datasets, a cutoff of 300 eV, a smearing of 0.15 eV, steps of 7 fs and a loose convergence of the electrons. It then relaxed the atoms and the volume at 0 K, with its usual datasets. One cell's values scatter about the glass's. The load was chosen to bring six trial glasses near their measured densities when a learned potential cooled them. So fast a quench leaves more disorder than a real glass has, and the composition may really crystallise or unmix. The DFT code calculated the cells in r²SCAN+rVV10 at Γ, without spin. A cell counts as relaxed if no force is over 0.15 eV/Å. A learned potential proposes how the ions follow a strain or a field, and directions in which it slides are pinned. That can leave one cell's modulus a fifth too high. The moduli are Voigt's averages, an upper bound. Neighbours are counted within 0.4 Å of the sum of their covalent radii but not across four-membered rings, and their means are over the atoms. The mean bond length averages each kind of bond's median. The formation energy is from the elements' crystals, in the same build and at the same cutoff but on their own k-meshes, with no correction. The electrons' responses are plain r²SCAN's. ε∞ and the Born charges are by perturbation theory, on a shifted 2×2×2 mesh. The spectrum is the DFT code's, of independent electrons on a 2×2×2 mesh, with the empty bands raised by HSE06's shift. Tauc's line is fitted where α is 100,000 to 400,000 per cm. The index is at 1550 nm, from that spectrum alone. The index leaves out the defects' absorption, below the Tauc gap or under 0.25 eV in r²SCAN. From that cut up to the foot of the range of Tauc's fit, or to 0.2 eV above the cut if that is higher, ε₂ is capped by a curve of Tauc's form, (1 − cut/E)², which is scaled to meet the spectrum there, so that ε₂ falls to zero with no step. That shape is a choice. The cut, and the share of ε₂ that the cap keeps, are the whole glass's. A nearly gapless cell's index can be a fifth from the others'.", "check_against_measurements": "None of these values has been checked against measurements.", "atoms_in_the_cell": {"S": 63, "Sb": 20, "Te": 14}, "density_g_per_cm3": 3.569, "youngs_modulus_gpa": null, "mean_coordination": 2.206, "mean_bond_length_angstrom": 2.397, "formation_energy_ev_per_atom": -0.051, "static_dielectric_constant": 11.49, "refractive_index": 2.582, "tauc_gap_ev": 1.716, "bulk_modulus_gpa": null, "shear_modulus_gpa": null, "electronic_dielectric_constant": 6.801, "hse06_gap_between_levels_at_gamma_ev": 1.736, "failures": [], "structure_relaxed_by_dft": {"cubic_cell_side_angstrom": 14.266, "positions_angstrom": {"S": [[8.868, 9.145, 13.743], [7.348, 9.908, 3.121], [10.927, 13.448, 7.998], [9.633, 8.042, 5.307], [0.802, 13.922, 2.435], [5.85, 10.664, 12.033], [5.152, 4.622, 4.861], [3.381, 2.43, 13.829], [13.111, 1.777, 8.99], [10.09, 11.87, 9.147], [12.831, 10.799, 13.506], [10.507, 12.251, 11.129], [1.601, 2.903, 3.454], [3.32, 6.497, 7.481], [4.527, 13.268, 9.584], [10.488, 3.661, 0.696], [4.833, 9.34, 8.895], [13.952, 9.712, 4.599], [7.34, 3.776, 9.064], [9.436, 14.176, 6.856], [12.224, 2.044, 3.079], [4.675, 3.642, 0.692], [6.594, 2.14, 9.93], [3.793, 11.021, 0.697], [0.949, 9.221, 11.542], [0.867, 6.916, 2.557], [5.731, 8.764, 3.676], [7.39, 5.024, 2.269], [11.492, 12.112, 14.219], [13.11, 3.879, 11.849], [8.191, 9.478, 8.311], [9.478, 6.058, 8.132], [13.725, 4.149, 5.554], [12.416, 5.287, 6.637], [3.259, 11.641, 4.247], [4.399, 2.341, 7.472], [11.849, 6.829, 3.16], [12.432, 6.91, 14.008], [8.355, 1.028, 10.361], [2.266, 2.735, 10.641], [7.986, 3.224, 7.16], [10.59, 8.091, 10.821], [4.643, 1.308, 12.703], [6.51, 12.724, 9.307], [13.779, 11.911, 7.436], [2.497, 10.527, 11.447], [13.144, 5.448, 8.572], [1.596, 0.215, 8.374], [4.179, 5.57, 9.119], [4.336, 0.818, 3.351], [9.091, 0.286, 14.142], [5.483, 8.909, 5.703], [10.667, 10.136, 2.705], [9.831, 4.452, 4.455], [8.278, 3.579, 3.417], [5.731, 7.823, 0.291], [7.062, 7.277, 11.044], [7.723, 3.645, 12.908], [14.158, 12.895, 10.716], [7.42, 0.776, 0.973], [6.36, 12.7, 5.552], [11.88, 12.969, 4.474], [7.416, 13.56, 10.944]], "Sb": [[11.819, 3.696, 9.721], [6.049, 2.447, 5.657], [6.196, 10.283, 0.223], [13.338, 5.581, 1.654], [1.13, 2.616, 8.455], [9.253, 8.186, 2.905], [5.236, 12.796, 3.304], [12.18, 10.892, 5.795], [10.39, 8.352, 8.342], [8.422, 5.973, 5.881], [4.559, 11.154, 6.293], [12.929, 8.985, 2.491], [3.81, 14.245, 7.41], [2.049, 0.632, 4.313], [8.786, 5.288, 0.134], [12.651, 10.931, 10.997], [4.386, 8.876, 11.261], [0.04, 1.865, 1.704], [9.797, 2.375, 12.926], [6.617, 7.617, 8.595]], "Te": [[2.452, 9.336, 1.827], [8.5, 9.26, 11.482], [5.561, 13.908, 14.216], [2.594, 5.088, 10.906], [12.878, 1.821, 5.349], [3.335, 7.452, 0.014], [2.928, 4.935, 5.692], [13.861, 6.132, 12.237], [0.632, 13.452, 12.911], [0.607, 8.372, 9.176], [9.491, 12.791, 4.798], [12.578, 0.157, 13.893], [2.971, 5.072, 1.651], [1.431, 10.501, 7.774]]}}, "notes_on_the_results": {"why_null": "Values of youngs_modulus_gpa, bulk_modulus_gpa and shear_modulus_gpa that aren't known to be sound are left out."}, "run_times": ["melt and quench on a learned NEP in LAMMPS, and an anneal on PET-MAD-S 1.6, of which only 4 hot melts are used here, 6 runs (97 to 103 atoms): 727 to 1,325 s each on 4 vCPUs (AMD EPYC, Intel Xeon).", "r²SCAN+rVV10 dynamics in the DFT code, for one of a quench's four stages, 16 runs (97 to 103 atoms): 248 to 466 s each on one H100.", "r²SCAN+rVV10 relaxation, 4 runs (97 to 103 atoms): 69 to 99 s each on 8 vCPUs (AMD EPYC).", "r²SCAN optical spectrum and HSE06 levels in the DFT code, 4 runs (97 to 103 atoms): 75 to 290 s each on 16 vCPUs (AMD EPYC, Intel Xeon).", "r²SCAN+rVV10 elastic constants in the DFT code, with the ions' moves proposed by the learned potential PET-MAD-S 1.6, 4 runs (97 to 103 atoms): 151 to 318 s each on 16 vCPUs (AMD EPYC, Intel Xeon).", "r²SCAN response to a field in the DFT code, 4 runs (97 to 103 atoms): 16 to 18 s each on one H100.", "r²SCAN+rVV10 force constants in the DFT code, along moves proposed by the learned potential PET-MAD-S 1.6, 4 runs (97 to 103 atoms): 121 to 187 s each on 16 vCPUs (AMD EPYC, Intel Xeon)."]}